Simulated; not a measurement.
{"title": "H(g) + H* → H₂(g), at a surface Si atom on H-covered Si(001)-2×1, with one P atom just under the site", "sort": "abstraction by a radical", "process": "epitaxy on Si from the vapour, or its doping, pretreatment or contamination", "equation": "H(g) + H* → H₂(g)", "surface": "H-covered Si(001)-2×1, with one P atom just under the site: rows of dimers, eight to a cell. Each dangling bond bears H. The site is a surface Si atom. In the equation, * marks a group on the surface.", "molecules": ["atomic hydrogen"], "series": [{"series": "abstraction by a radical, as a guest atom changes (reaction: H(g) + H* → H₂(g); crystal: Si; face: (001)-2×1; cover of the other sites: H; at a surface Si atom)", "what_changes": "a guest atom", "here": "with one P atom just under the site"}], "method": {"slab": "The slab has 7 atomic layers, and was built at the bulk's r²SCAN+rVV10 lattice constants. Its lowest two layers are held, as is the underside's ending of H. The top's reconstruction and cover were chosen, and weren't tested against others. For this record DFT relaxed all but the 64 held atoms of the slab's 160 (Si₁₁₁PH₄₈), in a periodic cell of 15.37 by 15.37 Å at 90° (2.36 nm²) that is 25 Å high.", "dft": "Plane-wave PAW DFT in our DFT code, with a cutoff of 510 eV (around which the plane waves fade out), the single k-point (0.25, 0.25), Gaussian smearing of 0.02 eV and a dipole correction. Each gas is one molecule in a box, at the same cutoff. Structures were converged on r²SCAN+rVV10's own forces, to 0.03 eV/Å unless a doubt says otherwise, by our optimiser, in which a learned potential only chooses the next point. Each energy is then a single point with a search for lower electronic states, magnetic ones included. The values in HSE06-D3(BJ), rev-vdW-DF2 and RPBE are such single points on r²SCAN+rVV10's structures, and not those methods' own minima or saddles. RPBE has no dispersion term, so can put a state that dispersion binds, as it does a large adsorbed molecule, far too high.", "search": "Paths were searched with the potential PET-MAD (PET-MAD-S 1.6, learned from r²SCAN without spin), with D3(BJ) added. From 1 choice of reacting atoms it relaxed 240 poses with the bonds half made, tried to climb from 34 of them to saddles, and drove the bonds from 30 other starts, and found 30 paths, repeats included. One of the lowest paths was then tried in DFT. A lower path, or another reaction altogether, may exist. Any barrier between the gas and the path's start wasn't searched for in DFT.", "zero_point_terms": "They are harmonic, from the vibrations of 7 atoms at and around the reacting bonds, with all the others held. Each is for r²SCAN+rVV10's own states, and needn't suit a method whose value is between others."}, "known_errors": ["This sort of step missed our check against measurements. Against 3 measured activation energies for an H atom to take hydrogen from silicon or diamond, with zero-point terms added and the lowest of our mechanisms for each, r²SCAN+rVV10 was off by 0.15 eV on average (131% of their mean size), and too low in each. Most of that error is diamond's, as silicon has almost no barrier.", "In 94 random steps of this kind, a second search with two to four times the tries found a path more than 0.1 eV lower, or one with no barrier, in 6, where barriers averaged 1.0 eV. Six slower ones hadn't ended, and neither search can find a mechanism that wasn't among its routes.", "On our structures, mostly of non-metals, VASP's single points repeated 133 of r²SCAN+rVV10's barriers to 0.008 eV on average (1% of their mean size), and 159 reaction energies to 0.012 eV (1%). A finer k-mesh moved such values by under 0.01 eV on average (under 1%), and by 0.17 eV at most.", "Energies are electronic ones, extrapolated to no smearing, with no zero-point, thermal or entropy terms and no spin–orbit coupling. They hold for this slab and coverage, and the slab's size wasn't varied for this case."], "reacting_bonds": {"site_and_mechanism": "the radical bonds to the H atom", "bonds_to_form": ["H161–H159"], "bonds_to_break": ["Si11–H159"]}, "outcome": "No barrier was found along this path. DFT followed it downhill to the reacted state. It starts 0.03 eV below the reactants apart, with the gas's nearest atom 2.5 Å from one of the surface's. That took a rough scan of the bonds' lengths out of a shallow minimum, which rose by no more than 0.01 eV. The path's largest rise is from the path's end to the products apart.", "values": [{"quantity": "barrier from the path's start to its end", "definition": "No saddle was found, in r²SCAN+rVV10. The other methods didn't test that.", "eV": {"r²SCAN+rVV10": 0.0}}, {"quantity": "largest rise", "definition": "Each method's own largest rise from one state to a later one, between the reactants and the products, among the states that it calculated. In r²SCAN+rVV10 it's from the path's end to the products apart.", "eV": {"r²SCAN+rVV10": 0.04, "HSE06-D3(BJ)": 0.08, "rev-vdW-DF2": 0.05, "RPBE": 0.01}, "agreement": "The slab's 3 methods with dispersion span 0.04 eV.", "zero_point_term_to_add_eV": {"r²SCAN+rVV10": -0.07}}, {"quantity": "adsorption energy", "definition": "The energy of the path's start less that of the reactants apart. It's negative where the gas binds, before it reacts. Only places near the reacting sites were searched.", "eV": {"r²SCAN+rVV10": -0.03, "HSE06-D3(BJ)": -0.02, "rev-vdW-DF2": -0.08, "RPBE": 0.01}, "agreement": "The slab's 3 methods with dispersion agree on the sign, and span 0.06 eV.", "zero_point_term_to_add_eV": {"r²SCAN+rVV10": 0.0}}, {"quantity": "reaction energy", "definition": "The energy of the products apart less that of the reactants apart. It's negative where the step releases energy. The surface after was relaxed from this path's end, and may not be in its lowest form.", "eV": {"r²SCAN+rVV10": -2.19, "HSE06-D3(BJ)": -2.16, "rev-vdW-DF2": -2.44, "RPBE": -2.41}, "agreement": "The slab's 3 methods with dispersion agree on the sign, and span 0.28 eV, or 13% of r²SCAN+rVV10's value. RPBE, without dispersion, has the same sign as r²SCAN+rVV10.", "zero_point_term_to_add_eV": {"r²SCAN+rVV10": 0.06}}, {"quantity": "reaction energy before anything leaves", "definition": "The energy of the path's end less that of the reactants apart.", "eV": {"r²SCAN+rVV10": -2.23, "HSE06-D3(BJ)": -2.24, "rev-vdW-DF2": -2.48, "RPBE": -2.34}, "agreement": "The slab's 3 methods with dispersion agree on the sign, and span 0.25 eV, or 11% of r²SCAN+rVV10's value. RPBE, without dispersion, has the same sign as r²SCAN+rVV10.", "zero_point_term_to_add_eV": {"r²SCAN+rVV10": 0.13}}, {"quantity": "desorption energy of what leaves", "definition": "The energy of the products apart less that of the path's end. It includes the surface's relaxation afterwards, and no barrier to it was searched for.", "eV": {"r²SCAN+rVV10": 0.04, "HSE06-D3(BJ)": 0.08, "rev-vdW-DF2": 0.05, "RPBE": -0.07}, "agreement": "The slab's 3 methods with dispersion agree on the sign, and span 0.04 eV. RPBE, without dispersion, has the opposite sign to r²SCAN+rVV10.", "zero_point_term_to_add_eV": {"r²SCAN+rVV10": -0.07}}], "notes": ["HSE06-D3(BJ)'s values are less sure, since the program warned of the surface before the step and the path's start (gap may close)."], "states": {"about": "All of these are r²SCAN+rVV10's, unless a key names another method. An atom's number is its place in the cell, and a bonded neighbour is any atom within about 1.3 times the sum of the covalent radii, which at a saddle can be a mere contact. Energies count from the surface before the step, with any arriving gas far away. Stiff vibrations are the harmonic ones above 1300 cm⁻¹, of the atoms around the reacting bonds alone. Bader's charges are left out where their basins were doubtful, and on a slab with covalent bonds between like atoms, where their signs can mislead. Löwdin's are on another scale, and are too positive by the electrons that their orbitals miss, as their mean shows. Atoms' moments are Hirshfeld's. A slab's gap and edges are those of the whole thin slab at its k-points, surface states and underside included, so they aren't the material's own. Those points omit Γ, so they can overstate even the slab's gap, and serve only to compare states. Where a molecule has no bound empty level, its LUMO is a state of its box. The dipole is the whole cell's, and is positive where its positive end is on top.", "in_order": [{"state": "the surface before the step", "is": "a minimum", "lengths_Å": {"Si11–H159": 1.49}, "stiff_vibrations_per_cm": [2153, 2162], "bonded_neighbours_Å": {"Si11": "H159 1.49, P23 2.32, Si27 2.33, Si12 2.39", "H159": "Si11 1.49"}, "loewdin_charges_e": {"Si11": 0.22, "H159": -0.05, "mean of all atoms": 0.04}, "moments_muB": {"cell": 1.0}, "gap_eV": {"r²SCAN+rVV10": 0.14, "HSE06-D3(BJ)": 0.3}, "band_edges_from_the_vacuum_eV": {"r²SCAN+rVV10": {"highest_filled": -3.57, "lowest_empty": -3.43}, "HSE06-D3(BJ)": {"highest_filled": -3.53, "lowest_empty": -3.23}}, "dipole_e_Å": 0.26}, {"state": "the arriving gas", "is": "an atom of H", "bonded_neighbours_Å": {"H161": "none"}, "loewdin_charges_e": {"H161": 0.0, "mean of all atoms": 0.0}, "moments_muB": {"molecule": 1.0, "H161": 1.0}}, {"state": "the path's start", "is": "a minimum", "energy_eV": -0.03, "lengths_Å": {"H161–H159": 2.51, "Si11–H159": 1.49}, "stiff_vibrations_per_cm": [2141, 2154], "bonded_neighbours_Å": {"Si11": "H159 1.49, P23 2.33, Si27 2.33, Si12 2.39", "H159": "Si11 1.49", "H161": "none"}, "loewdin_charges_e": {"Si11": 0.22, "H159": -0.05, "H161": 0.0, "mean of all atoms": 0.04}, "moments_muB": {"cell": 0.0, "H161": -0.95}, "gap_eV": {"r²SCAN+rVV10": 0.14, "HSE06-D3(BJ)": 0.3}, "dipole_e_Å": 0.25}, {"state": "the path's end", "is": "a minimum", "energy_eV": -2.23, "lengths_Å": {"H161–H159": 0.75, "Si11–H159": 3.23}, "stiff_vibrations_per_cm": [2143, 4351], "bonded_neighbours_Å": {"Si11": "P23 2.38, Si27 2.41, Si12 2.46", "H159": "H161 0.75", "H161": "H159 0.75"}, "loewdin_charges_e": {"Si11": -0.15, "H159": 0.04, "H161": 0.02, "mean of all atoms": 0.04}, "gap_eV": {"r²SCAN+rVV10": 1.51, "HSE06-D3(BJ)": 1.93}, "dipole_e_Å": 0.04}, {"state": "the surface after the step", "is": "a minimum", "stiff_vibrations_per_cm": [2143], "bonded_neighbours_Å": {"Si11": "P23 2.38, Si27 2.41, Si12 2.46"}, "loewdin_charges_e": {"Si11": -0.15, "mean of all atoms": 0.04}, "gap_eV": {"r²SCAN+rVV10": 1.51, "HSE06-D3(BJ)": 1.93}, "band_edges_from_the_vacuum_eV": {"r²SCAN+rVV10": {"highest_filled": -5.05, "lowest_empty": -3.54}, "HSE06-D3(BJ)": {"highest_filled": -5.26, "lowest_empty": -3.33}}, "dipole_e_Å": 0.04}, {"state": "the leaving gas", "is": "a molecule of H₂", "lengths_Å": {"H161–H159": 0.74}, "stiff_vibrations_per_cm": [4429], "bonded_neighbours_Å": {"H159": "H161 0.74", "H161": "H159 0.74"}, "loewdin_charges_e": {"H159": 0.04, "H161": 0.04, "mean of all atoms": 0.04}, "homo_lumo_gap_eV": {"r²SCAN+rVV10": 10.91, "HSE06-D3(BJ)": 11.49}}]}, "structures": {"about": "Positions in Å of the reacting groups and the atoms that hold them, with the vacuum along +z. The slab is periodic in its plane, so two bonded atoms may be printed a cell apart. The minima and saddles are r²SCAN+rVV10's.", "the path's start": "Si11 8.40 7.67 14.86; Si12 10.79 7.69 14.94; P23 7.84 5.77 13.65; Si27 7.79 9.62 13.73; H159 7.76 7.45 16.19; H161 8.19 7.68 18.65", "the path's end": "Si11 8.22 7.60 15.23; Si12 10.67 7.69 14.99; P23 7.85 5.84 13.69; Si27 7.81 9.50 13.79; H159 5.95 5.94 16.82; H161 5.31 5.58 16.90"}, "run_times": ["relaxations with the learned potential PET-MAD and D3(BJ) (160 atoms): 26 s on 8 vCPUs (AMD EPYC).", "search for the step's paths with the learned potential PET-MAD and D3(BJ), 2 runs (161 atoms): 1,106 to 3,753 s each on 16 vCPUs (AMD EPYC).", "r²SCAN+rVV10 relaxation in our DFT code, with the learned potential PET-MAD choosing the steps, 3 runs (159 to 160 atoms): 98 to 175 s each on 16 vCPUs (AMD EPYC).", "r²SCAN+rVV10 single point in our DFT code, with a search for lower electronic states, 5 runs (159 to 161 atoms): 126 to 357 s each on 16 vCPUs (AMD EPYC).", "r²SCAN+rVV10 relaxation of a molecule in our DFT code, with the learned potential PET-MAD choosing the steps, 3 runs (1 to 2 atoms): 13 to 35 s each on 8 vCPUs (AMD EPYC, Intel Xeon).", "r²SCAN+rVV10 single point of a molecule in our DFT code, with a search for lower electronic states, 3 runs (1 to 2 atoms): 24 to 34 s each on 8 vCPUs (AMD EPYC).", "r²SCAN+rVV10 search for saddles and their ends in our DFT code, with the learned potential PET-MAD choosing the steps, 2 runs (161 atoms): 1,638 to 3,386 s each on 16 vCPUs (AMD EPYC).", "search for the lowest product with the learned potential PET-MAD and D3(BJ) (161 atoms): 69 s on 16 vCPUs (Intel Xeon).", "rev-vdW-DF2 single point of a molecule in our DFT code, with a search for lower electronic states, 3 runs (1 to 2 atoms): 10 to 14 s each on 8 vCPUs (AMD EPYC).", "RPBE single point of a molecule in our DFT code, with a search for lower electronic states, 3 runs (1 to 2 atoms): 7 to 9 s each on 8 vCPUs (AMD EPYC).", "HSE06-D3(BJ) single point of a molecule in our DFT code, with a search for lower electronic states, 3 runs (1 to 2 atoms): 8 to 13 s each on 8 vCPUs (AMD EPYC).", "rev-vdW-DF2 single point in our DFT code, with a search for lower electronic states, 2 runs (159 to 160 atoms): 108 to 128 s each on 16 vCPUs (AMD EPYC).", "RPBE single point in our DFT code, with a search for lower electronic states, 2 runs (159 to 160 atoms): 72 to 89 s each on 16 vCPUs (AMD EPYC).", "HSE06-D3(BJ) single point in our DFT code, with a search for lower electronic states (160 atoms): 23 s on one H200.", "HSE06-D3(BJ) single point in our DFT code, with a search for lower electronic states (159 atoms): 25 s on one H100.", "r²SCAN+rVV10 force constants by finite differences in our DFT code, 5 runs (159 to 161 atoms): 379 to 4,955 s each on 16 vCPUs (AMD EPYC, Intel Xeon).", "r²SCAN+rVV10 force constants by finite differences in our DFT code, 3 runs (1 to 2 atoms): 24 to 36 s each on 8 vCPUs (AMD EPYC).", "rev-vdW-DF2 single points on 3 structures in our DFT code, with a search for lower electronic states (161 atoms): 500 s on 16 vCPUs (AMD EPYC).", "RPBE single points on 3 structures in our DFT code, with a search for lower electronic states (161 atoms): 283 s on 16 vCPUs (AMD EPYC).", "HSE06-D3(BJ) single points on 3 structures in our DFT code, with a search for lower electronic states (161 atoms): 63 s on one H200."]}